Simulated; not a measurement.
{"formula": "C18H20Br2N4O6", "space_group": "P-1", "property": "refractive index and optical absorption", "method": {"name": "r²SCAN+rVV10 by independent particles, moved to HSE06's gap, without excitons, local fields, phonons or spin–orbit coupling", "program": "dft", "known_error": "In our tests on three crystals of molecules or rare-gas atoms the refractive index was 6 to 9% too high, partly because their relaxed cells are denser than the measured ones."}, "notes": ["Local fields, which are strong in a molecule or a molecular ion, would lower the index most along its bonds, and can halve the birefringence, though they hardly changed a carbonate's.", "The onsets rest on HSE06's gap, which is too narrow in such crystals, and leave out excitons, which lower a real edge and so take back much of that error, or reverse it. In our two tests, that gap lay 0.3 and 0.4 eV above the measured edge of absorption.", "Coordinates of k are in the reciprocal axes of the conventional cell.", "The remaining notes are on the crystal's structure and ground state.", "In a crystal of molecules, the gap in r²SCAN+rVV10 was typically 35 to 45% narrower than by G₀W₀ in our tests."], "structure": {"cell": {"a": 4.923, "b": 9.835, "c": 11.162, "alpha": 113.63, "beta": 91.54, "gamma": 92.56}, "sites": [["C", "2i", 0.0281, 0.1281, 0.1937], ["C", "2i", 0.0457, 0.3114, 0.0924], ["C", "2i", 0.0539, 0.569, 0.4923], ["C", "2i", 0.0725, 0.9866, 0.3153], ["C", "2i", 0.1613, 0.0996, 0.7454], ["C", "2i", 0.2087, 0.9554, 0.8722], ["C", "2i", 0.229, 0.4372, 0.0917], ["C", "2i", 0.3011, 0.6426, 0.5795], ["C", "2i", 0.3037, 0.0713, 0.8412], ["H", "2i", 0.0998, 0.3488, 0.4868], ["H", "2i", 0.1073, 0.5445, 0.3916], ["H", "2i", 0.1439, 0.5426, 0.1516], ["H", "2i", 0.1898, 0.9668, 0.39], ["H", "2i", 0.2329, 0.4315, -0.0077], ["H", "2i", 0.3197, 0.2954, 0.2275], ["H", "2i", 0.3122, 0.927, 0.9446], ["H", "2i", 0.4355, 0.436, 0.1285], ["H", "2i", 0.4858, 0.1388, 0.891], ["H", "2i", 0.4415, 0.1875, 0.3707], ["O", "2i", 0.1712, 0.7286, 0.9713], ["O", "2i", 0.3902, 0.7648, 0.5681], ["O", "2i", 0.4078, 0.5946, 0.6541], ["N", "2i", 0.1446, 0.2462, 0.1719], ["N", "2i", 0.1648, 0.0977, 0.2849], ["Br", "2i", 0.2865, 0.2526, 0.6953]], "relaxed_in": "r²SCAN+rVV10", "starting_structure": "a measured one from the Crystallography Open Database"}, "values": {"refractive_index_at_long_wavelengths": 1.75, "electronic_permittivity": 3.05, "refractive_index_at_589_nm": 1.79, "refractive_index_at_589_nm_by_polarisation": {"at 53° from a": 1.51, "at 37° from a": 1.81, "at 24° from b": 2.01}, "birefringence_at_long_wavelengths": 0.437, "birefringence_at_589_nm": 0.5, "abbe_number": 22, "onset_of_direct_absorption_at_1_per_μm_eV": 4.22, "onset_above_band_gap_eV": 0.04, "onset_of_direct_absorption_at_10_per_μm_eV": 4.25, "direct_absorption_at_589_nm_per_μm": 0, "efficiency_of_an_ideal_solar_cell_0.5_μm_thick_by_direct_absorption_percent": 0.0}, "ground_state": {"method": "r²SCAN+rVV10", "program": "dft", "energy_above_hull_meV_per_atom": 223, "magnetic_order": "none"}, "notes_on_the_results": {"notes": ["Every transition is moved up by 0.81 eV, which makes the least direct gap 4.21 eV, as in HSE06. The band gap in HSE06 is 4.18 eV, and without phonons nothing is absorbed between the two.", "The transition across r²SCAN+rVV10's least direct gap, at the zone-boundary point k = (0.5, 0, 0), is forbidden or nearly so: its Kane energy 2|p|²/m is under 0.01 eV. The first transition at that point whose mean Kane energy is 1 eV or more lies 0.05 eV higher. But absorption is strong just above that gap, so the transition across the least direct gap doesn't describe the edge.", "Some polarisation reaches 1 per μm at 4.21 eV, and at 4.69 eV all of them do, a spread of 0.48 eV. The first polarisation lies at 33° from c and the last at 49° from c, 79° apart.", "Up to 11 eV, the mean ε₂, smoothed by 0.1 eV, has 5 peaks, of which the lowest in energy and the most prominent are 2.6 at 4.4 eV, 4.2 at 5.0 eV, 2.6 at 6.9 eV and 2.3 at 8.0 eV.", "The remaining notes are on the crystal's structure and ground state.", "Its volume ends 6% smaller than in the measured structure from which it began. The calculation leaves out thermal and zero-point expansion."]}, "run_times": {"this_property": ["HSE06 single point with band energies (50 atoms, 12 k-points, bands at 4 k-points): 24 s on 16 vCPUs (AMD EPYC).", "r²SCAN+rVV10 single point with independent-particle optics (50 atoms, 48 k-points, 201 bands, k·p interpolation between the k-points): 44 s on 16 vCPUs (AMD EPYC).", "r²SCAN+rVV10 single point with independent-particle optics (50 atoms, 48 k-points, 1 k-point for the optics, 70 empty bands): 31 s on 16 vCPUs (AMD EPYC).", "Together these used 26 vCPU-minutes."]}}